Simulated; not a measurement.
{"formula": "FeP4", "space_group": "P2_1/c", "property": "point defect", "of": {"defect": "Si on P's site", "site": ["P", "4e", 0.4927, 0.2195, 0.9686]}, "method": {"name": "HSE06 supercell at one k-point, with the atoms held where r²SCAN left them after a search in PBEsol, and corrected for its size", "program": "VASP 6.6.1, with our DFT code for the band gap and the permittivities, our DFT code for the step to the valence-band top, and pydefect 0.10.1 for the correction", "known_error": "Only two deep acceptors' levels were checked, which were 0.06 and 0.13 eV deeper than measured. Any check of this hybrid's levels against measurement, here or in the notes, used r²SCAN's step from the supercell's highest filled level to the valence-band top. None was repeated with the hybrid's own step, which is used here. That step is calculated in our DFT code, and is taken to be the same in VASP."}, "notes": ["Charges from +1 to −1 were calculated, in a supercell of 120 atoms whose images lie 10.4 Å apart. There, at one mean-value k-point, away from Γ, VASP relaxed ten defect structures with PBEsol, and then, with r²SCAN, the best at each charge that the defect held. A relaxation stops, often at its first step in the second functional, once it is predicted to gain under 4 meV more in the first or 8 meV in the second, and that gain is counted. One that runs out of steps may have up to 50 meV left. The size correction (after Kumagai and Oba) uses a static permittivity of 19 to 21 by axis. Of three sites it is on the one that is lowest at a charge of −1, by 0.10 and 0.36 eV in PBEsol. Its other charges were started only there, and on another site its levels may differ. Of the six sites that P has, only three were calculated.", "Only the nearest neighbours are listed, so longer bonds may be left out.", "HSE06 may make the gap of a non-magnetic compound of Fe far too wide, as it does pyrite's by over 1 eV, so levels may lie nearer one edge or both than is given.", "The remaining notes are on the crystal's structure and ground state.", "A real form can lie above another if it is made at high pressure or temperature. DFT can also misrank two forms, as r²SCAN puts rutile above anatase, and hcp Co above bcc.", "r²SCAN puts the magnetic metals Cr, Fe and Co too low in energy beside many of their compounds, so one that has been made can seem unstable, most of all where that element is among its competing phases.", "The gap in r²SCAN is typically 20 to 30% too narrow, by our tests."], "caution": "The crystal's structure or ground state is in some doubt; see the notes after the results.", "values": {"host_band_gap_eV": 2.04, "stable_charges": [0, -1], "transition_levels": [{"charges": "0/-1", "above_valence_band_eV": 0.78, "below_conduction_band_eV": 1.27}]}, "structure": {"cell": {"a": 4.615, "b": 13.641, "c": 6.997, "beta": 101.57}, "sites": [["Fe", "2a", 0, 0, 0], ["Fe", "4e", 0.1426, 0.1695, 0.3812], ["P", "4e", 0.0725, 0.7249, 0.8644], ["P", "4e", 0.1961, 0.5535, 0.2506], ["P", "4e", 0.2636, 0.6129, 0.6953], ["P", "4e", 0.3455, 0.1072, 0.1465], ["P", "4e", 0.3686, 0.056, 0.5706], ["P", "4e", 0.4927, 0.2195, 0.9686]], "relaxed_in": "r²SCAN", "starting_structure": "a calculated one from the Materials Project"}, "ground_state": {"method": "r²SCAN", "program": "our DFT code", "energy_above_hull_meV_per_atom": 6, "magnetic_order": "none"}, "notes_on_the_results": {"notes": ["VASP then ran HSE06 on two of the defect's structures and on the perfect cell, with the atoms held. Those are the states that were stable in r²SCAN or might become so, and the hybrid hasn't tested any other charge. The valence-band top is the perfect cell's highest level, moved by HSE06's own step from its k-point to the true top, and the gap of 2.0 eV is HSE06's by our DFT code. The step from the perfect cell's highest filled level to the valence-band top is 0.20 eV, by two HSE06 runs in our DFT code on r²SCAN's structures: the perfect supercell at its one k-point, and the crystal's own cell on a k-mesh. Having only one k-point shifts that level, usually downwards through the exact exchange, and counting the step from it cancels that error.", "As the Fermi level rises through the gap, the defect's charge goes from 0 to −1. (0/−1) lies 0.78 eV above the valence-band top and 1.27 eV below the conduction-band bottom. No positive state was found to be stable in the gap.", "Counting from the valence-band top, the study from r²SCAN's energies, in the same gap, has (0/−1) at 0.79 eV.", "At a charge of −1, it has 3 P at 2.20 to 2.30 Å and 1 Fe at 2.24 Å, where P had 3 P at 2.17 to 2.28 Å and 1 Fe at 2.21 Å. At a charge of 0, with one unpaired electron and 78% of the atoms' spin on one Fe, it has 3 P at 2.20 to 2.31 Å and 1 Fe at 2.31 Å, where P had 3 P at 2.17 to 2.28 Å and 1 Fe at 2.21 Å.", "The remaining notes are on the crystal's structure and ground state.", "The crystal lies 6 meV per atom above another structure of this formula, a measured one (COD 1539808) in space group C2/c."]}, "run_times": {"this_property": ["Our DFT code, r²SCAN single point (30 atoms, 20 k-points): 12 s on 4 vCPUs (Intel Xeon 6975P-C).", "Our DFT code, HSE06 single point with band energies (30 atoms, 36 k-points, bands at 7 k-points): 5.0 min on 32 vCPUs (AMD EPYC).", "Our DFT code, r²SCAN single point with band energies (30 atoms, 56 k-points, bands at 4 k-points): 18 s on 4 vCPUs (AMD EPYC).", "Our DFT code, r²SCAN DFPT Γ-point phonons, permittivity and Born charges with their ground state (30 atoms, 56 k-points, further k-points of its own for the field's response): 2.9 min on 16 vCPUs (AMD EPYC).", "pydefect, finite-size charge corrections, 10 runs: 2 to 3 s each on 4 vCPUs (AMD EPYC), summing to 24 s.", "Our DFT code, HSE06 single point of the perfect supercell for the step to the valence-band top (120 atoms, 1 k-point): 80 s on 16 vCPUs (Intel Xeon).", "Our DFT code, HSE06 single point with band edges for the step to the valence-band top (30 atoms, 48 k-points): 1.9 min on 16 vCPUs (Intel Xeon).", "Its runs, timed or not, include those on the perfect crystal, and the semilocal search for the defect's structures."]}}